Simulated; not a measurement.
{"formula": "Ba2CuWO6", "space_group": "C2", "property": "orbital make-up of the electronic states", "method": {"name": "r²SCAN+U (U = 3 eV on Cu and 3 eV on W), with Löwdin's projections of the states", "program": "our DFT code", "known_error": "In our tests on eleven compounds of Cr to Ni, VASP's U, which acts on other orbitals than our DFT code's, gave the d states 1 to 9 points more of the valence edge, in one made the lowest empty state another band's, and moved the d states' centre up by up to 0.4 eV and the anion's p down by up to 0.6 in the five where those were compared, while another choice of orbitals often changes a share by 10 to 60% of itself."}, "notes": ["Our DFT code projects the states on free atoms' orbitals, made orthogonal by Löwdin's method, and our own script averages over energy, so counts and shares are approximate.", "A shell's centre is the mean energy of the middle 80% of its filled states, over all its element's atoms, and its marks are the means around their 10% and 90% points. Its count includes its share of the bonds, so a formally empty shell has one too.", "What a shell has below the lowest energy that is counted, as in the 2s bands of N, O and F, is left out, so its count can be short.", "Energies are from the valence-band top, and states are counted down to −12 eV, or −17 for Ba 5p. A shell may have gaps between its marks, so its centre is a mean and needn't be a level. Weight in a distant band can pull a mark far out, and the centre too.", "The U lowers the filled states of the shell that it acts on and raises the empty ones, so these figures depend on its size.", "The shares of the highest filled and the lowest empty state are means over any states that are degenerate with them. Those within 0.3 eV can differ, since a flatter band nearby can outweigh that state.", "The rest of the states lies in shells that aren't named, such as most elements' outer s, or in no orbital, as between the atoms. Most metals' empty p shells aren't projected on, so their neighbours' counts and shares take in part of that weight.", "The empty d shell of Ba is projected on for the shares, and not for the counts.", "The d shell of Ba is wide enough to take in part of the neighbours' states, so its weight in the filled states can be too high.", "These states are calculated without spin–orbit coupling, which would split Ba 5p and W 5d.", "The remaining notes are on the crystal's structure and ground state.", "In our tests on ten oxides and oxychlorides of divalent Cu, the gap in r²SCAN with a U missed measured ones by 0.4 eV on average, and was from 1.0 too narrow to 0.4 too wide.", "r²SCAN+U can choose the wrong magnetic order, or give one to a crystal that really has none.", "With a U, an order of the d orbitals can distort a crystal far more than it really does."], "caution": "The crystal's structure or ground state is in some doubt; see the notes after the results.", "structure": {"cell": {"a": 9.976, "b": 5.866, "c": 10.122, "beta": 109.19}, "sites": [["Ba", "4c", 0.1242, 0, 0.3786], ["Ba", "4c", 0.2131, 0.5327, 0.1488], ["Cu", "4c", 0.0997, 0.5375, 0.7836], ["W", "2a", 0, 0.0501, 0], ["W", "2b", 0, 0.4861, 0.5], ["O", "4c", 0.0435, 0.8297, 0.885], ["O", "4c", 0.0551, 0.2927, 0.8953], ["O", "4c", 0.0961, 0.5037, 0.3624], ["O", "4c", 0.1204, 0.7226, 0.6194], ["O", "4c", 0.1289, 0.2613, 0.5985], ["O", "4c", 0.1935, 0.0473, 0.1253]], "relaxed_in": "r²SCAN+U (U = 3 eV on Cu and 3 eV on W)", "starting_structure": "a calculated one from the Alexandria database"}, "values": {"filled_shells": {"Ba 5p": {"electrons_per_atom": 5.9, "centre_eV": -10.87, "lower_mark_eV": -11.1, "upper_mark_eV": -9.8}, "Cu 3d": {"electrons_per_atom": 9.2, "centre_eV": -3.42, "lower_mark_eV": -5.3, "upper_mark_eV": -1.0}, "W 5d": {"electrons_per_atom": 3.0, "centre_eV": -4.38, "lower_mark_eV": -5.7, "upper_mark_eV": -2.9}, "O 2p": {"electrons_per_atom": 5.1, "centre_eV": -2.4, "lower_mark_eV": -5.0, "upper_mark_eV": -0.6}}, "shares_within_0.3_eV_of_the_valence_band_top_percent": {"O 2p": 72, "Cu 3d": 22, "Ba 5d": 1, "W 5d": 1, "the rest": 3}, "shares_within_0.3_eV_of_the_conduction_band_bottom_percent": {"Cu 3d": 62, "O 2p": 28, "W 5d": 4, "Ba 5d": 2, "the rest": 5}, "shares_of_the_highest_filled_state_percent": {"O 2p": 74, "Cu 3d": 22, "Ba 5d": 1, "the rest": 3}, "shares_of_the_lowest_empty_state_percent": {"Cu 3d": 63, "O 2p": 26, "W 5d": 4, "Ba 5d": 2, "the rest": 5}}, "ground_state": {"method": "r²SCAN+U", "program": "our DFT code", "energy_above_hull_meV_per_atom": 28, "magnetic_order": "antiferromagnetic"}, "notes_on_the_results": {"notes": ["The highest energy at which Ba 5p holds most of the states is −10.54 eV, and the next band begins 4.35 eV above that.", "The remaining notes are on the crystal's structure and ground state.", "The crystal's relaxation began in space group R-3m with 20 atoms in the primitive cell, and didn't keep that symmetry.", "Another structure of this formula, one from the Materials Project in space group I4/mmm, lies 22 meV per atom below the crystal.", "The electrons with a U may settle in several states, and this is the lowest that a search found in this cell."]}, "run_times": {"this_property": ["Our DFT code, r²SCAN+U single point with density of states, 2 runs (40 atoms, 75 k-points, 363-point k-mesh for the density of states, spin-polarised): 9.3 to 9.5 min each on 16 vCPUs (AMD EPYC).", "Of these, the runs added for the analysis of the shells (methods run: r²SCAN+U) used 2.5 vCPU-hours.", "Of these, the runs added for the analysis of the band edges (methods run: r²SCAN+U) used 2.5 vCPU-hours.", "A calculation may also rest on runs that weren't added for it."]}}